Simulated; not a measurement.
{"series": "The resistance of grain boundaries in RhAl (CsCl type): the misorientation of the (113) twin, on other planes through [1-10]", "what_changes": "the plane's inclination to (113). A member keeps its usual name, which may be another description of the same boundary.", "about": "These values are gathered from the members' own records, and the series may have further members that aren't given here. A pair of members is compared in the methods that have both. The methods disagree on it if two put it in opposite orders, each by more than any stated margin, and it's otherwise too close to tell if one is within that margin. Signs are counted likewise. A percentage is null where the mean size is within the margin. Agreement between methods doesn't show that they're right.", "quantities": [{"quantity": "the specific resistance at 300 K, in fΩ m²", "methods_and_checks": ["Landauer transmission from plane-wave DFT, in r²SCAN, PBEsol and LAK (the meta-GGA of Lebeda, Aschebrock and Kümmel), across one flat, ordered boundary that r²SCAN relaxed from potentials' proposals. The resistance leaves out the perfect crystals' ballistic one. We found no usable measurement of the resistance of a boundary or fault in such a compound. On elemental metals' clean boundaries this method missed its lab check, as in earlier studies, since real polycrystals resisted up to several times as much."], "members": [{"member": "Σ11 (113)[1-10] symmetric tilt boundary, at 0.0°", "note": "In the transmission's longer slab r²SCAN leaves a force of 0.11 eV/Å on a relaxed atom.", "r²SCAN": 2.25, "PBEsol": 2.18, "LAK": 2.36}, {"member": "Σ11 (441)/(-2-25)[1-10] asymmetric tilt boundary, at 54.7°", "note": "In the transmission's longer slab r²SCAN leaves a force of 0.16 eV/Å on a relaxed atom.", "r²SCAN": 5.0, "PBEsol": 4.76, "LAK": 5.41}, {"member": "Σ11 (332)[1-10] symmetric tilt boundary, at 90.0°", "r²SCAN": 3.57, "PBEsol": 3.45, "LAK": 3.8}], "agreement": {"margin": 0.02, "all methods": {"on_each_member's_sign": {"agree": 3, "disagree": 0}, "on_each_pair's_order": {"agree": 3, "disagree": 0}}, "PBEsol against r²SCAN": {"on_each_member's_sign": {"agree": 3, "disagree": 0}, "on_each_pair's_order": {"agree": 3, "disagree": 0}, "mean_difference": -0.143, "mean_absolute_difference_as_percent_of_the_mean_size": 4.0, "mean_absolute_difference_in_changes_between_members_as_percent_of_their_mean_size": 6.2}, "LAK against r²SCAN": {"on_each_member's_sign": {"agree": 3, "disagree": 0}, "on_each_pair's_order": {"agree": 3, "disagree": 0}, "mean_difference": 0.25, "mean_absolute_difference_as_percent_of_the_mean_size": 6.9, "mean_absolute_difference_in_changes_between_members_as_percent_of_their_mean_size": 10.9}}}]}